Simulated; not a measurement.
{"formula": "Nd2O2S", "space_group": "P-3m1", "property": "Bader charges", "method": {"name": "r²SCAN, with Bader's analysis of the density", "program": "our DFT code", "known_error": "In our tests on ten compounds of lanthanides with 4f in the core, our DFT code's charge on the lanthanide was 0.03 to 0.08 e higher than VASP's, and no other element's differed by more."}, "notes": ["A Bader charge is not an oxidation state: in a salt it's usually smaller, and in an alloy it also counts how the atoms share the space.", "Our own script averages the atoms' charges, and gives any maximum of the density on a bond between two like atoms of a non-metal or metalloid to those atoms.", "The remaining notes are on the crystal's structure and ground state.", "Nd is calculated as trivalent, with its 4f electrons held in the core, so their moment and levels are left out. Its PAW file is pslibrary's, regenerated with an added f projector that was set by agreement with VASP.", "The gap in r²SCAN is usually too narrow, but the 4f levels that are left out, above all Pr's and Tb's, can really lie inside a wide gap, and make the real one narrower still."], "values": {"mean_charges_e": {"Nd": 2.11, "O": -1.41, "S": -1.4}, "mean_basin_volumes_Å3": {"Nd": 17.5, "O": 15.0, "S": 28.4}}, "structure": {"cell": {"a": 3.971, "c": 6.836}, "sites": [["Nd", "2d", "1/3", "2/3", 0.2808], ["O", "2d", "1/3", "2/3", 0.629], ["S", "1a", 0, 0, 0]], "relaxed_in": "r²SCAN", "starting_structure": "a measured one from the Crystallography Open Database"}, "ground_state": {"method": "r²SCAN", "program": "our DFT code", "energy_above_hull_meV_per_atom": 0, "magnetic_order_without_4f_moments": "none"}, "run_times": {"this_property": ["Our DFT code, r²SCAN single point with Bader charges (5 atoms, 450 k-points): 6 s on 4 vCPUs (AMD EPYC)."]}}